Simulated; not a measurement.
{"formula": "CaAu2Zn3", "space_group": "P6/mmm", "property": "relaxed structure and formation energy", "method": {"name": "r²SCAN", "program": "our DFT code", "known_error": "On alloys and other crystals with few anions or none in our tests, it missed measured formation enthalpies by 0.05 eV per atom and volumes by 1.5% on average. Its competing phases and elements may have used one too. Put on one zero, their energies agreed within 0.13 meV per atom in nine of ten, but about one magnetic run in fifty ended in another state."}, "notes": ["A learned potential took the relaxation's first steps, and DFT finished it. No distortion of lower symmetry was looked for, except any that an order of spins or orbitals brings, so the crystal may be unstable against one.", "The values with spin–orbit coupling rest on a further run, with no atom moved. All the others leave it out. In our tests on six compounds, our DFT code and VASP differed by 0.01 eV per atom on average in the coupling's effect on the formation energy.", "The hull is built from a list of measured and predicted phases of these elements, in the same method. Most of those were relaxed by a learned potential and then loosely by DFT, which in a few left the potential's cell as it was.", "In our tests the cohesive energies of 22 transition metals missed by 0.4 eV per atom on average, and a compound carries its elements' errors in proportion.", "The states at the Fermi level are averaged over about 0.1 eV.", "The formation energy is relative to fcc Ca, fcc Au and hcp Zn.", "Our list of phases has no other structure of this formula, so none was compared."], "values": {"formation_energy_eV_per_atom": -0.478, "energy_above_hull_meV_per_atom": 5, "cohesive_energy_eV_per_atom": 2.7, "band_gap_eV": 0.0, "states_at_fermi_level_per_eV_per_atom": 0.36, "unenhanced_sommerfeld_coefficient_mJ_per_K2_per_mol_of_atoms": 0.86, "density_g_per_cm3": 9.52, "volume_Å3_per_atom": 18.32, "magnetic_order": "none", "formation_energy_with_spin_orbit_eV_per_atom": -0.49, "band_gap_with_spin_orbit_eV": 0.0, "states_at_fermi_level_with_spin_orbit_per_eV_per_atom": 0.36, "dimensions_of_bonding": 3, "is_polar": false, "nearest_neighbours_Å": {"Au–Zn": 2.68, "Ca–Au": 3.12}, "neighbours": {"Ca": "6 Au at 3.12 Å and 12 Zn at 3.47 Å", "Au": "6 Zn at 2.68 Å, 3 Ca at 3.12 Å and 3 Au at 3.12 Å", "Zn": "4 Au at 2.68 Å, 4 Zn at 2.70 Å and 4 Ca at 3.47 Å [icosahedron]"}, "lowest_mixture_of_other_formulas": [{"formula": "CaAu2Zn4", "space_group": "P4_2/mnm", "share_of_atoms": 0.583, "formation_energy_eV_per_atom": -0.439, "structure_is_from": "Alexandria"}, {"formula": "CaAu2Zn2", "space_group": "I4/mmm", "share_of_atoms": 0.417, "formation_energy_eV_per_atom": -0.547, "structure_is_from": "OQMD"}], "energy_above_that_mixture_meV_per_atom": 5}, "structure": {"cell": {"a": 5.402, "c": 4.348}, "sites": [["Ca", "1a", 0, 0, 0], ["Au", "2c", "1/3", "2/3", 0], ["Zn", "3g", 0.5, 0, 0.5]], "relaxed_in": "r²SCAN", "before_relaxation": {"source": "a calculated one from the Alexandria database", "space_group": "P6/mmm", "cell": {"a": 5.442, "c": 4.436}, "sites": [["Ca", "1a", 0, 0, 0], ["Au", "2c", "1/3", "2/3", 0], ["Zn", "3g", 0.5, 0, 0.5]]}}, "notes_on_the_results": {"notes": ["The relaxed crystal is itself among the listed phases, one from Alexandria.", "No lower state came from starting with parallel spins."]}, "run_times": {"relaxation_and_ground_state": ["The learned potential PET-MAD, first guess at the structure, which DFT may not use (6 atoms): 7 s on 4 vCPUs (AMD EPYC).", "Our DFT code, r²SCAN single point, 5 runs (6 atoms): from 6 s (392 k-points, light settings) to 10 s (891 k-points) on 4 vCPUs (AMD EPYC), summing to 42 s.", "Our DFT code, r²SCAN relaxation, 2 runs (6 atoms, 4 steps): 11 s (441 k-points) and 20 s (891 k-points) on 4 vCPUs (AMD EPYC).", "Our DFT code, r²SCAN single point with band energies (6 atoms, 576 k-points, bands at 166 k-points): 14 s on 4 vCPUs (AMD EPYC).", "Our DFT code, r²SCAN single point with density of states (6 atoms, 189 k-points, 1,512-point k-mesh for the density of states): 9 s on 4 vCPUs (AMD EPYC).", "Our DFT code, r²SCAN+SOC single point with density of states (6 atoms, 189 k-points, 1,512-point k-mesh for the density of states): 13 s on 16 vCPUs (AMD EPYC).", "Together these used 10 vCPU-minutes."]}}